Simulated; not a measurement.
{"formula": "Cd6FeO8", "space_group": "I4/mmm", "property": "electric field gradients and quadrupole couplings", "method": {"name": "r²SCAN+U (U = 2.5 eV on Fe)", "program": "dft", "known_error": "In our tests on 74 crystals, none a known magnet or with a U, 83 quadrupole couplings lay typically 10% from the measured ones, but small ones can be far off, and in four salts with nearly degenerate d orbitals Fe's Mössbauer splittings were mostly 1.6 to 3 times too large."}, "notes": ["The gradients are for atoms at rest. Vzz is the tensor's principal value of largest size. A coupling is the size of eQVzz/h, for the isotope's tabulated quadrupole moment Q (Stone, IAEA, INDC(NDS)-0833, 2021). A site's number counts its element's sites in the structure's order.", "The gradients are those of the magnetic state, whose order, uneven filling of the orbitals or slight distortion can give a site a gradient or an asymmetry that the structure's symmetry forbids. Where it makes a site's atoms differ, the largest is given. An NQR line leaves out the hyperfine field of that order, which would split it.", "The remaining notes are on the crystal's structure and ground state.", "In our tests on oxides, the gap in r²SCAN with a U missed measured ones by 0.5 eV on average, and was about as often too wide as too narrow.", "r²SCAN+U can choose the wrong magnetic order, or give one to a crystal that really has none.", "With a U, an order of the d orbitals can distort a crystal far more than it really does."], "caution": "Some of these results are doubtful; see the notes after them.", "structure": {"cell": {"a": 6.512, "c": 9.435}, "sites": [["Cd", "4c", 0, 0.5, 0], ["Cd", "8f", 0.25, 0.25, 0.25], ["Fe", "2a", 0, 0, 0], ["O", "4d", 0, 0.5, 0.25], ["O", "4e", 0, 0, 0.2268], ["O", "8h", 0.2071, 0.2071, 0]], "relaxed_in": "r²SCAN+U (U = 2.5 eV on Fe)", "starting_structure": "a calculated one, made by putting other elements into a structure from the Materials Project or the Crystallography Open Database and relaxing it with the learned potential PET-OMat"}, "values": {"sites": {"Cd1": {"Vzz_1e21_V_per_m2": 6.73, "asymmetry": 0.99}, "Cd2": {"Vzz_1e21_V_per_m2": 7.73, "asymmetry": 0.44}, "Fe": {"Vzz_1e21_V_per_m2": -0.3, "asymmetry": 0.0}, "O1": {"Vzz_1e21_V_per_m2": 0.139, "asymmetry": 0.0, "Vzz_axis": "along c (towards a neighbouring Cd)", "isotope": "17O", "quadrupole_coupling_size_MHz": 0.086, "highest_NQR_line_MHz": 0.026}, "O2": {"Vzz_1e21_V_per_m2": -1.23, "asymmetry": 0.0, "Vzz_axis": "along c (towards a neighbouring Fe)", "isotope": "17O", "quadrupole_coupling_size_MHz": 0.762, "highest_NQR_line_MHz": 0.229}, "O3": {"Vzz_1e21_V_per_m2": 5.28, "asymmetry": 0.1, "Vzz_axis": "at right angles to c (towards a neighbouring Fe)", "isotope": "17O", "quadrupole_coupling_size_MHz": 3.27, "highest_NQR_line_MHz": 0.979}}}, "ground_state": {"method": "r²SCAN+U", "program": "dft", "energy_above_hull_meV_per_atom": 47, "magnetic_order": "ferromagnetic"}, "notes_on_the_results": {"notes": ["By Löwdin's projections, O1's p orbital along the axis of Vzz holds 1.78 electrons, and the two across it 1.77 each on average; O2's p orbital along the axis of Vzz holds 1.76 electrons, and the two across it 1.76 each on average; O3's p orbital along the axis of Vzz holds 1.62 electrons, and the two across it 1.79 each on average. These counts move charge from anions to cations, so they compare only between sites with like neighbours, and to about 0.03 electron. In our tests an imbalance of under 0.2 electron followed the gradient poorly.", "Where the asymmetry is near 1, Vzz's sign and axis say little.", "The remaining notes are on the crystal's structure and ground state.", "The crystal's relaxation began in space group Fm-3m with 15 atoms in the primitive cell, and didn't keep that symmetry.", "The electrons with a U may settle in several states, and this is the lowest that a search found in this cell."]}, "run_times": {"this_property": ["r²SCAN+U single point with electric field gradients (15 atoms, 200 k-points, spin-polarised): 60 s on 4 vCPUs (Intel Xeon).", "r²SCAN+U single point (15 atoms, 200 k-points, spin-polarised): 83 s on 4 vCPUs (Intel Xeon).", "Together these used 9.5 vCPU-minutes."]}}